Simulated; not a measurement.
{"formula": "Ca2BiS", "space_group": "R-3m", "property": "relaxed structure and formation energy", "method": {"name": "r²SCAN+rVV10", "program": "dft"}, "notes": ["A learned potential took the relaxation's first steps, and DFT finished it. No distortion of lower symmetry was looked for, except any that an order of spins or orbitals brings, so the crystal may be unstable against one.", "The values with spin–orbit coupling rest on a further run, with no atom moved. All the others leave it out.", "The hull is built from a list of measured and predicted phases of these elements, in the same method. Most of those were relaxed by a learned potential and then loosely by DFT, which in a few left the potential's cell as it was.", "Without spin–orbit coupling, which lowers free atoms of Tl, Pb, Bi and Po, the cohesive energy is too high.", "The states at the Fermi level are averaged over about 0.1 eV.", "The formation energy is relative to fcc Ca, rhombohedral Bi and orthorhombic S₈.", "Our list of phases has no other structure of this formula, so none was compared."], "caution": "Some of these results are doubtful; see the notes after them.", "structure": {"cell": {"a": 4.055, "c": 23.121}, "sites": [["Ca", "6c", 0, 0, 0.2365], ["Bi", "3a", 0, 0, 0], ["S", "3b", 0, 0, 0.5]], "relaxed_in": "r²SCAN+rVV10", "before_relaxation": {"source": "a calculated one from the Alexandria database", "space_group": "R-3m", "cell": {"a": 4.079, "c": 23.431}, "sites": [["Ca", "6c", 0, 0, 0.236], ["Bi", "3a", 0, 0, 0], ["S", "3b", 0, 0, 0.5]]}}, "values": {"formation_energy_eV_per_atom": -1.624, "energy_above_hull_meV_per_atom": 88, "cohesive_energy_eV_per_atom": 4.14, "band_gap_eV": 0.0, "states_at_fermi_level_per_eV_per_atom": 0.34, "unenhanced_sommerfeld_coefficient_mJ_per_K2_per_mol_of_atoms": 0.81, "density_g_per_cm3": 4.86, "volume_Å3_per_atom": 27.43, "magnetic_order": "none", "formation_energy_with_spin_orbit_eV_per_atom": -1.631, "band_gap_with_spin_orbit_eV": 0.0, "states_at_fermi_level_with_spin_orbit_per_eV_per_atom": 0.36, "dimensions_of_bonding": 3, "is_polar": false, "nearest_neighbours_Å": {"Ca–S": 2.84, "Ca–Bi": 3.24}, "neighbours": {"Ca": "3 S at 2.84 Å and 3 Bi at 3.24 Å", "Bi": "6 Ca at 3.24 Å [octahedron, angles 77 to 103°]", "S": "6 Ca at 2.84 Å [SCa₆ octahedron]"}, "shortest_distances_of_other_pairs_Å": {"Ca–Ca": 3.99}, "lowest_mixture_of_other_formulas": [{"formula": "CaS", "space_group": "Fm-3m", "share_of_atoms": 0.5, "formation_energy_eV_per_atom": -2.485, "structure_is_from": "the Materials Project"}, {"formula": "Ca11Bi10", "space_group": "I4/mmm", "share_of_atoms": 0.438, "formation_energy_eV_per_atom": -0.98, "structure_is_from": "the Materials Project"}, {"formula": "CaBi2", "space_group": "Cmcm", "share_of_atoms": 0.062, "formation_energy_eV_per_atom": -0.641, "structure_is_from": "the Materials Project"}], "energy_above_that_mixture_meV_per_atom": 88}, "notes_on_the_results": {"notes": ["In a separate calculation of its elastic constants at 0 K, a strain lowered the structure's energy, so it came out mechanically unstable. These values are for it undistorted.", "Through its 3 S, Ca shares edges with 3 Ca, and corners with 9 Ca (Ca–S–Ca 91 to 180°). That count leaves out Bi.", "No lower state came from starting with parallel or opposed spins."], "on_the_method": {"known_error": "On compounds with a large volume per atom in our tests, it missed measured formation enthalpies by 0.06 eV per atom and volumes by 1.7% on average. Its competing phases and elements may have used any of our builds. Put on one zero, their energies agreed within 0.13 meV per atom in nine of ten, but about one magnetic run in fifty ended in another state."}}, "run_times": {"relaxation_and_ground_state": ["The learned potential PET-MAD, first guess at the structure, which DFT may not use (4 atoms): 14 s on 4 vCPUs (AMD EPYC).", "r²SCAN+rVV10 single point, 6 runs: from 5 s (4 atoms, 392 k-points, light settings) to 14 s (8 atoms, 169 k-points, spin-polarised, light settings) on 4 vCPUs, summing to 47 s.", "r²SCAN+rVV10 single point, 2 runs (8 atoms, 196 k-points, spin-polarised, light settings): 5 to 22 s each on 16 vCPUs.", "r²SCAN+rVV10 relaxation (4 atoms, 392 k-points, 5 steps): 11 s on 4 vCPUs (Intel Xeon).", "r²SCAN+rVV10 relaxation (4 atoms, 2,048 k-points, 3 steps): 14 s on 16 vCPUs (AMD EPYC).", "r²SCAN+rVV10 single point with band energies (4 atoms, 400 k-points, bands at 213 k-points): 11 s on 4 vCPUs (AMD EPYC).", "r²SCAN+rVV10 single point with density of states (4 atoms, 1,372 k-points): 15 s on 4 vCPUs (AMD EPYC).", "r²SCAN+rVV10+SOC single point with density of states (4 atoms, 1,372 k-points): 16 s on 16 vCPUs (AMD EPYC).", "Together these used 22 vCPU-minutes."]}}